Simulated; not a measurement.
{"formula": "Bi3FeMo2O12", "space_group": "C2/c", "property": "the electronic and static permittivities, Born charges and optical vibrations at Γ", "method": {"name": "the dielectric response, starting from the crystal as relaxed in PBE", "program": "our DFT code", "run_in": "PBE", "as_run": ["Our DFT code calculated the response to a field and the vibrations at Γ by perturbation theory in PBE, for the relaxed crystal, in its magnetic order and averaged over that order's domains."], "by_quantity": ["birefringence: PBE, of the electrons alone, at long wavelengths; in size", "refractive index: PBE, of the electrons alone, at long wavelengths"], "in_general": "Perturbation theory gives the electronic permittivity and, except in most magnets, the Born charges. Where it can't take the ground state's functional, another stands in. Harmonic vibrations give the ions' part. Against measurements, r²SCAN's electronic permittivity was typically 5% off (HSE06's 2%), at worst 31% high or 66% low, and the top frequency 3%. Across 120 crystals, r²SCAN's static permittivity was typically 4% off below 20, and 21% above. Our DFT code gives the electrons' response and force constants. A repeat uses VASP. Our own scripts take slopes where runs give only forces or Berry phases, impose symmetry and sum rules, find the modes, and apply Gonze and Lee's formulas."}, "notes": ["Our DFT code calculated the response to a field and the vibrations at Γ by perturbation theory in PBE, for the relaxed crystal, in its magnetic order and averaged over that order's domains."], "caution": "Some of these results are doubtful; see the notes after them.", "values": {"electronic_permittivity": 6.1, "static_permittivity": 31.9, "refractive_index": 2.47, "birefringence": 0.184, "lowest_optical_vibration_at_Γ_in_cm⁻¹": 41, "highest_vibration_at_Γ_without_the_longitudinal_shift_in_cm⁻¹": 869, "highest_vibration_at_Γ_with_the_longitudinal_shift_in_cm⁻¹": 875}, "structure": {"cell": {"a": 17.089, "b": 11.888, "c": 5.341, "beta": 107.65}, "sites": [["Bi", "4e", 0, 0.1567, 0.25], ["Bi", "8f", 0.1513, 0.3888, 0.4065], ["Fe", "4e", 0, 0.6203, 0.25], ["Mo", "8f", 0.1683, 0.1288, 0.9254], ["O", "8f", 0.0487, 0.2983, 0.5259], ["O", "8f", 0.0882, 0.4566, 0.0001], ["O", "8f", 0.0911, 0.0494, 0.7007], ["O", "8f", 0.1164, 0.2085, 0.122], ["O", "8f", 0.2156, 0.2121, 0.7389], ["O", "8f", 0.2467, 0.043, 0.1395]], "relaxed_in": "PBE", "starting_structure": "a calculated one from the Materials Project"}, "notes_on_the_results": {"notes": ["Electronic permittivity ε∞, with the ions held: 5.58 along b, and from 6.25 to 6.48 in the plane of a and c, with a mean of 6.10. Well below the gap and above the vibrations, the mean gives a refractive index of 2.470, and the birefringence is 0.184. In PBE, whose gaps are usually too narrow, the least direct gap is only 1.39 eV, and spin–orbit coupling is left out, so the index and the figures that follow from it may be far off.", "Born charges in e, as means over directions, with their range over an element's sites: Bi +4.94 to +5.09, Fe +3.31, Mo +5.12, O −2.69 to −2.01.", "Static permittivity, with the ions free and the cell held: 32.3 along b, and from 28.0 to 35.5 in the plane of a and c, with a mean of 31.9. Of the 25.8 that the ions add to the mean, 5.48 comes from the vibration at 63 cm⁻¹ (kinetic energy 38% Bi, 36% Mo and 26% O), 3.78 from that at 105 cm⁻¹ (41% O, 31% Bi and 28% Mo) and 3.20 from that at 67 cm⁻¹ (57% Bi, 22% Mo and 19% O). The lowest vibration that adds 0.1 or more is at 59 cm⁻¹ (78% Bi and 11% O), and adds 1.24. The polar vibrations' mean frequency, weighted by what each adds and taken over inverse squares, is 83 cm⁻¹.", "Optical vibrations at Γ, without the longitudinal shift, run from 41 to 869 cm⁻¹, and number 105. The lowest one's kinetic energy is 90% Bi, and the highest one's 97% O. With the field that a long polar wave brings, the highest frequency in any direction is 875 cm⁻¹."], "on_the_method": {"caveats": ["In PBE, whose gaps are usually too narrow, the least direct gap is only 1.39 eV, and spin–orbit coupling is left out, so the index and the figures that follow from it may be far off."]}}, "run_times": {"this_calculation": ["Our DFT code, PBE DFPT Γ-point phonons, permittivity and Born charges with their ground state (72 atoms, 3×3×3 k-mesh, 4×4×4 k-mesh for the field's response in a reduced basis, spin-polarised): 9.7 h on 32 vCPUs (AMD EPYC)."]}}